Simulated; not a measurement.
{"formula": "YbCd(OH)2Br2", "space_group": "P3m1", "property": "orbital make-up of the electronic states", "method": {"name": "r²SCAN+rVV10, with Löwdin's projections of the states", "program": "our DFT code", "known_error": "In our tests on 61 crystals, our DFT code and VASP agreed within 0.05 eV on a centre and 1 point on a share nine times in ten, but another choice of orbitals often changes a share by 10 to 60% of itself, and typically moves a centre by 0.1 eV, or by 0.3 for an early metal's d and 0.7 for a metal's p."}, "notes": ["Our DFT code projects the states on free atoms' orbitals, made orthogonal by Löwdin's method, and our own script averages over energy, so counts and shares are approximate.", "A shell's centre is the mean energy of the middle 80% of its filled states, over all its element's atoms, and its marks are the means around their 10% and 90% points. Its count includes its share of the bonds, so a formally empty shell has one too.", "In our tests against measurement (in arXiv:1505.05245 and arXiv:2007.11150), r²SCAN put the d states of Zn and Cd 1.6 to 3.2 eV too high.", "Energies are from the Fermi level, and states are counted down to −12 eV, or −17 for Cd 4d. A shell may have gaps between its marks, so its centre is a mean and needn't be a level. Weight in a distant band can pull a mark far out, and the centre too.", "Densities of states are of both spins, and are converged to about 5%, except beside narrow peaks and in dips. Those at the Fermi level are averaged over about 0.1 eV, so beside a steep edge they take in its tail.", "The rest of the states lies in shells that aren't named, such as most elements' outer s, or in no orbital, as between the atoms. Most metals' empty p shells aren't projected on, so their neighbours' counts and shares take in part of that weight.", "The d shell of Yb is wide enough to take in part of the neighbours' states, so its weight in the filled states and at the Fermi level can be too high.", "These states are calculated without spin–orbit coupling, which would split Br 4p and Yb 4f.", "The remaining notes are on the crystal's structure and ground state.", "r²SCAN binds trivalent Yb too weakly, by about 0.6 eV for each Yb atom beyond its usual error, and divalent YbCl₂ by 0.4, in our tests against measurement.", "r²SCAN+rVV10 can give a metal moments that are too large, or that the real one lacks, and can choose the wrong order."], "caution": "Some of these results are doubtful; see the notes after them.", "values": {"filled_shells": {"Yb 5d": {"electrons_per_atom": 1.0, "centre_eV": -6.01, "lower_mark_eV": -8.8, "upper_mark_eV": -3.8}, "Yb 4f": {"electrons_per_atom": 13.8, "centre_eV": -0.37, "lower_mark_eV": -0.5, "upper_mark_eV": -0.2}, "Cd 4d": {"electrons_per_atom": 10.0, "centre_eV": -10.14, "lower_mark_eV": -10.5, "upper_mark_eV": -9.1}, "O 2p": {"electrons_per_atom": 5.0, "centre_eV": -6.75, "lower_mark_eV": -9.7, "upper_mark_eV": -4.7}, "H 1s": {"electrons_per_atom": 0.3, "centre_eV": -9.18, "lower_mark_eV": -10.3, "upper_mark_eV": -6.9}, "Br 4p": {"electrons_per_atom": 5.5, "centre_eV": -5.05, "lower_mark_eV": -6.5, "upper_mark_eV": -4.0}}, "states_at_the_fermi_level_per_eV_per_atom": null, "mean_states_per_eV_per_atom_in_ranges_from_the_fermi_level": {"−1.5 to 0 eV": 1.17, "−0.3 to 0 eV": 1.61, "0 to 0.3 eV": 0.11, "0 to 1.5 eV": 0.14}, "shares_at_the_fermi_level_percent": {"Yb 4f": 92, "Br 4p": 1, "Yb 5d": 1, "O 2p": 1, "the rest": 5}, "states_at_the_fermi_level_per_eV_per_atom_of_its_element": null}, "structure": {"cell": {"a": 3.852, "c": 10.352}, "sites": [["Yb", "1a", 0, 0, 0], ["Cd", "1b", "1/3", "2/3", 0.4886], ["O", "1c", "2/3", "1/3", 0.0622], ["O", "1c", "2/3", "1/3", 0.5482], ["H", "1c", "2/3", "1/3", 0.1561], ["H", "1c", "2/3", "1/3", 0.642], ["Br", "1a", 0, 0, 0.3004], ["Br", "1b", "1/3", "2/3", 0.8124]], "relaxed_in": "r²SCAN+rVV10", "starting_structure": "a calculated one from the Open Quantum Materials Database"}, "ground_state": {"method": "r²SCAN+rVV10", "program": "our DFT code", "energy_above_hull_meV_per_atom": 67, "magnetic_order": "ferromagnetic", "kind_of_order_is_decided_in_this_method": false}, "notes_on_the_results": {"notes": ["What a shell has below the lowest energy that is counted, as in the 2s bands of N, O and F, is left out, so its count can be short. That limit may run through a band here, so the marks and centres of H 1s may depend on it.", "No value is given for the states at the Fermi level, since the states vary too steeply with energy there for an average to describe them.", "Within 1.5 eV of the Fermi level the density of states, per eV and atom and averaged over about 0.1 eV, is highest (5.54) at −0.40 eV. It stays above half of that from −0.53 to −0.23 eV. Unaveraged, it is under 0.002, as in a gap or a very light band, from about −3.60 to −0.90 eV.", "The remaining notes are on the crystal's structure and ground state.", "The magnetic order is undecided, since the lowest states are too close to rank with confidence.", "r²SCAN puts ytterbium's filled 4f states too high, which often closes a gap, and then makes its magnetic order unreliable. In that functional the crystal's electrons nearly fill whole bands, so the real one may well be a semiconductor.", "Spin–orbit coupling takes the ground state's largest spin moment from 0.18 to 0.12 μB.", "Its moment on Yb probably comes from its 4f states lying too high, since divalent Yb has none."]}, "run_times": {"this_property": ["Our DFT code, r²SCAN+rVV10 single point with density of states (8 atoms, 484 k-points, 2,800-point k-mesh for the density of states, spin-polarised): 73 s on 16 vCPUs (Intel Xeon)."]}}